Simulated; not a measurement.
{"formula": "CdCr2O4", "space_group": "Fd-3m", "property": "relaxed structure and ground state", "method": {"name": "PBE+D3", "program": "dft", "in_general": "The crystal is relaxed with density functional theory in a plane-wave PAW code, using PBE+D3, with spin. That is PBE, a GGA functional, with the D3(BJ) correction for dispersion forces. DFT starts from a learned potential's guess (PET-MAD or PET-OMat) where that lies near the starting structure, and from the starting structure too where the guess goes far. A few collinear magnetic orders are tried wherever a moment survives, and the relaxation keeps the starting symmetry unless such an order lowers it. All this is at 0 K, for perfectly ordered crystals, without zero-point energy, spin–orbit coupling or a Hubbard U."}, "structure": {"origin_choice": 2, "cell": {"a": 8.62}, "sites": [["Cd", "8a", 0.125, 0.125, 0.125], ["Cr", "16d", 0.5, 0.5, 0.5], ["O", "32e", 0.2686, 0.2686, 0.2686]], "relaxed_in": "PBE+D3", "starting_structure": "a measured one from the Crystallography Open Database", "before_relaxation": {"space_group": "Fd-3m", "origin_choice": 2, "cell": {"a": 8.596}, "sites": [["Cd", "8a", 0.125, 0.125, 0.125], ["Cr", "16d", 0.5, 0.5, 0.5], ["O", "32e", 0.2646, 0.2646, 0.2646]]}}, "values": {"volume_Å3_per_atom": 11.44, "density_g_per_cm3": 5.82, "formation_energy_eV_per_atom": -1.739, "band_gap_eV": 1.33, "least_direct_gap_eV": 1.48, "magnetic_order": "antiferromagnetic", "net_spin_moment_μB_per_formula_unit": 0.0, "largest_atomic_spin_moment_μB": 2.36}, "measured": ["Measured at an unlisted temperature: a = 8.596 Å (Raccah et al., Journal of Applied Physics, 1966; COD 9012052). The relaxed volume is 0.8% larger. In the measured cell, the relaxed fractional coordinates put every atom within 0.06 Å of its measured place."], "notes_on_the_results": {"notes": ["Relaxed CdCr₂O₄: space group Fd-3m, 14 atoms in the primitive cell, 11.44 Å³ per atom, 5.82 g/cm³", "Neighbours: Cd has 4 O at 2.14 Å [CdO₄ tetrahedron]. Cr has 6 O at 2.01 Å [CrO₆ octahedron, angles 80 to 100°]. O has 3 Cr at 2.01 Å and 1 Cd at 2.14 Å. The shortest Cr–Cr distance is 3.05 Å, Cd–Cr 3.57 Å and Cd–Cd 3.73 Å.", "Formation energy: −1.739 eV per atom, from hcp Cd (space group P6_3/mmc), antiferromagnetic bcc Cr (space group Im-3m) and O₂ molecules.", "Magnetism: antiferromagnetic, with no net moment. Spins are opposed in 2/3 of the Cr–Cr pairs at 3.05 Å. The spins form (210) layers 1.0 Å apart, two up and two down. The moments within atomic spheres, whose radii are about 0.4 of each atom's shortest bond and so grow with it, are Cr ±2.36 μB.", "This is the lowest state found from six collinear starts. On the structure relaxed from parallel spins, rougher runs with fewer k-points give the states these energies in meV per Cr, by the share of Cr–Cr pairs that are opposed: this order (2/3 at 3.05 Å and 1/3 at 5.29 Å), −15.3; 2/3 at 3.05 Å and 2/3 at 5.29 Å, −11.0; 1/3 at 3.05 Å and 2/3 at 5.29 Å, −8.9; half at 3.05 Å and half at 5.29 Å, −8.5; parallel, 0. With each relaxed and with the full k-points, this state lies 18.7 meV per Cr below parallel spins. The list leaves out the state without moments, which lies at +1536.", "This order strains the crystal by up to 0.6% and shifts atoms by up to 0.02 Å, which is averaged out in the structure above.", "Band gap (PBE+D3): 1.33 eV, indirect. The least direct gap is 1.48 eV. That is in the zone of the magnetic cell, which is twice as large as the crystal's primitive cell and folds its bands."]}, "run_times": {"this_calculation": ["PBE+D3 single point, 9 runs: from 2 s (14 atoms, 4×4×4 k-mesh, light settings) to 83 s (28 atoms, 108 k-points, spin-polarised) on 4 vCPUs, summing to 2.8 min.", "PBE+D3 relaxation (14 atoms, 4×4×4 k-mesh, spin-polarised, 5 steps): 39 s on 4 vCPUs (Intel Xeon).", "PBE+D3 relaxation (28 atoms, 36 k-points, spin-polarised, 6 steps): 38 s on 16 vCPUs (AMD EPYC).", "PBE+D3 single point with band energies, 2 runs (28 atoms, 108 k-points, spin-polarised): 25 s (bands at 13 k-points) and 38 s (bands at 42 k-points) on 16 vCPUs (AMD EPYC).", "s-dftd3, D3 dispersion energies at several volumes (14 atoms): 1 s on 4 vCPUs (AMD EPYC).", "Together these used 41 vCPU-minutes."]}}